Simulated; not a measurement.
{"formula": "C11H24N2O4", "space_group": "P1", "property": "band gap", "method": {"name": "HSE06, without phonons or spin–orbit coupling, but for the values that name the coupling", "program": "dft", "known_error": "In our tests on crystals of molecules or rare-gas atoms, HSE06's gap was 2 to 4.6 eV narrower than our G₀W₀'s and 3.8 narrower than one measured band gap, though 0.3 above one edge of absorption."}, "notes": ["HSE06's band edges were sought on its k-mesh, at points where the ground state's bands lie at or near their edges, and where its own levels pointed to a narrower gap. So a place that symmetry doesn't fix is usually taken from those bands, and is only rough.", "Coordinates of k are in the reciprocal axes of the conventional cell."], "values": {"band_gap_eV": 6.85, "gap_type": "indirect", "valence_top_at": "near k = (0.06, −0.32, 0.48)", "conduction_bottom_at": "zone-boundary point k = (0.5, 0, 0)", "least_direct_gap_eV": 6.9, "least_direct_gap_at": "near k = (0.06, −0.32, 0.48)", "band_gap_with_spin_orbit_eV": 6.85}, "structure": {"cell": {"a": 5.057, "b": 5.377, "c": 12.758, "alpha": 92.43, "beta": 98.58, "gamma": 112.78}, "sites": [["C", "1a", 0, 0, 0], ["C", "1a", -0.0107, 0.8785, 0.8081], ["C", "1a", 0.467, 0.2325, 0.2909], ["C", "1a", 0.5583, 0.6253, 0.894], ["C", "1a", 0.5957, 0.241, 0.4082], ["C", "1a", 0.6072, 0.9683, 0.432], ["C", "1a", 0.6684, 0.2257, 0.2139], ["C", "1a", 0.8058, 0.899, 0.8905], ["C", "1a", 0.8391, 0.1398, 0.6682], ["C", "1a", 0.8514, 0.8671, 0.692], ["C", "1a", 0.9101, 0.5035, 0.2122], ["H", "1a", 0.0546, 0.4946, 0.1577], ["H", "1a", 0.0421, 0.5863, 0.2913], ["H", "1a", 0.0302, 0.6074, 0.6297], ["H", "1a", 0.0313, 0.6943, 0.8163], ["H", "1a", 0.1045, 0.8612, 0.0228], ["H", "1a", 0.1716, 0.201, 1.0004], ["H", "1a", 0.2016, 0.0506, 0.8236], ["H", "1a", 0.1912, 0.1658, 0.4511], ["H", "1a", 0.2521, 0.9404, 0.6466], ["H", "1a", 0.2584, 0.0565, 0.2718], ["H", "1a", 0.4138, 0.4994, 0.4693], ["H", "1a", 0.4196, 0.4138, 0.283], ["H", "1a", 0.4682, 0.2828, 0.5545], ["H", "1a", 0.4192, 0.6441, 0.9491], ["H", "1a", 0.4219, 0.5396, 0.8158], ["H", "1a", 0.5378, 0.1538, 0.1339], ["H", "1a", 0.6482, 0.4794, 0.922], ["H", "1a", 0.6326, 0.7059, 0.6732], ["H", "1a", 0.7121, 0.0463, 0.8682], ["H", "1a", 0.761, 0.0773, 0.2351], ["H", "1a", 0.8165, 0.6475, 0.1857], ["H", "1a", 0.8142, 0.4021, 0.4286], ["H", "1a", 0.8742, 0.0109, 0.0612], ["H", "1a", 0.9724, 0.8229, 0.5442], ["O", "1a", 0.0564, 0.3087, 0.6369], ["O", "1a", 0.3912, 0.8003, 0.4643], ["O", "1a", 0.6172, 0.1796, 0.683], ["O", "1a", 0.828, 0.9272, 0.4165], ["N", "1a", 0.0357, 0.8046, 0.6234], ["N", "1a", 0.4074, 0.3019, 0.4753]], "relaxed_in": "r²SCAN+rVV10", "starting_structure": "a measured one from the Crystallography Open Database"}, "ground_state": {"method": "r²SCAN+rVV10", "program": "dft", "energy_above_hull_meV_per_atom": 65, "band_gap_eV": 5.5, "magnetic_order": "none"}, "notes_on_the_results": {"notes": ["Spin–orbit coupling doesn't change the gap in r²SCAN on this structure, and so is taken not to change HSE06's.", "The remaining notes are on the crystal's structure and ground state.", "Its volume ends 6% smaller than in the measured structure from which it began. The calculation leaves out thermal and zero-point expansion."]}, "run_times": {"this_property": ["HSE06 single point with band energies (41 atoms, 24 k-points, bands at 7 k-points): 32 s on 16 vCPUs (AMD EPYC).", "r²SCAN single point, 2 runs (41 atoms): 8 s (32 k-points) and 18 s (160 k-points) on 16 vCPUs (AMD EPYC).", "r²SCAN single point with band energies, 3 runs (41 atoms, 32 k-points): from 9 s (bands at 15 k-points) to 22 s (bands at 131 k-points) on 16 vCPUs (AMD EPYC), summing to 46 s.", "r²SCAN+SOC single point with band energies (41 atoms, 32 k-points, with a search for the band edges over many further k-points): 68 s on 16 vCPUs (AMD EPYC).", "Together these used 46 vCPU-minutes.", "Of these, the runs added for a study of the band edges with spin–orbit coupling (methods run: r²SCAN, r²SCAN+SOC) used 37 vCPU-minutes.", "A calculation may also rest on runs that weren't added for it."]}}